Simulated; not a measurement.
{"formula": "Ca3(BO3)P", "space_group": "P6_3/mmc", "property": "Seebeck coefficient against doping and temperature", "of": {"carriers": "holes"}, "method": {"name": "Boltzmann equation at a constant relaxation time, on HSE06's bands with spin–orbit coupling", "program": "The DFT code and BoltzTraP2 26.3.1", "known_error": "In our only tests with gaps over 1 eV in r²SCAN, on three oxides and TiCoSb, whose gaps reach 2.2 eV, it fell short of all 14 measured coefficients, typically by a third. Our tests had bands that were fitted to HSE06's levels at fewer k-points. Our checks add no k-points between the lines that a note describes, so a value can occasionally be off by several times what they show, above all where many bands cross near an edge, as in a supercell."}, "notes": ["Each mass is that of one parabolic band with as many holes and the same conductivity or Seebeck coefficient.", "The values without an axis are for grains of all orientations side by side.", "While one sign of carrier conducts, the coefficient depends on how the relaxation time changes with energy, and not on its length. The second set of values has scattering in proportion to the density of states, which in doped crystals missed measurements by more, nearly always falling short, and sometimes had the wrong sign.", "Doping only moves the Fermi level in the static crystal's bands, which is crude at 10²¹ per cm³. Phonon drag and polarons are left out, and whether the crystal can be so doped or so heated isn't calculated.", "The remaining notes are on the crystal's structure and ground state.", "The gap in r²SCAN is typically 20 to 30% too narrow, by our tests."], "caution": "Some of these results are doubtful; see the notes after them.", "structure": {"cell": {"a": 5.052, "c": 11.87}, "sites": [["Ca", "2b", 0, 0, 0.25], ["Ca", "4f", "1/3", "2/3", 0.6029], ["B", "2c", "1/3", "2/3", 0.25], ["P", "2a", 0, 0, 0], ["O", "6h", 0.4895, 0.979, 0.25]], "relaxed_in": "r²SCAN", "starting_structure": "a calculated one, made by putting other elements into a structure from the Materials Project or the Crystallography Open Database and relaxing it with the learned potential PET-OMat"}, "values": {"net_doping_per_cm3": [1e+18, 1e+19, 1e+20, 1e+21], "seebeck_coefficient_microvolt_per_K": {"300 K": [769, 571, 376, 186], "600 K": [832, 634, 435, 237], "900 K": [862, 664, 465, 266]}, "seebeck_coefficient_with_scattering_by_density_of_states_microvolt_per_K": {"300 K": [625, 428, 249, 136], "600 K": [779, 581, 385, 204], "900 K": [840, 642, 444, 252]}, "seebeck_coefficient_by_axis_microvolt_per_K": {"a": {"300 K": [708, 510, 320, 168], "600 K": [854, 656, 459, 272], "900 K": [900, 702, 504, 307]}, "c": {"300 K": [793, 594, 396, 191], "600 K": [825, 627, 428, 226], "900 K": [847, 649, 450, 250]}}, "conductivity_over_relaxation_time_1e18_per_ohm_m_s": {"300 K": [0.013, 0.13, 1.3, 13], "600 K": [0.012, 0.12, 1.2, 12], "900 K": [0.011, 0.11, 1.1, 10]}, "conductivity_over_relaxation_time_by_axis_1e18_per_ohm_m_s": {"a": {"300 K": [0.0052, 0.052, 0.49, 3.8], "600 K": [0.0042, 0.042, 0.42, 4.1], "900 K": [0.0044, 0.044, 0.44, 4.5]}, "c": {"300 K": [0.027, 0.27, 2.8, 31], "600 K": [0.027, 0.27, 2.7, 26], "900 K": [0.023, 0.23, 2.3, 22]}}, "fermi_level_below_the_valence_band_top_eV": {"300 K": [-0.14, -0.08, -0.02, 0.06], "600 K": [-0.36, -0.24, -0.12, 0.01], "900 K": [-0.59, -0.41, -0.23, -0.05]}, "conductivity_mass_in_electron_masses": {"300 K": [2.2, 2.2, 2.2, 2.2], "600 K": [2.4, 2.4, 2.4, 2.4], "900 K": [2.7, 2.7, 2.7, 2.7]}, "seebeck_mass_in_electron_masses": {"300 K": [8.5, 8.5, 8.6, 8.5], "600 K": [6.9, 6.9, 6.9, 6.6], "900 K": [5.8, 5.8, 5.8, 5.6]}, "highest_power_factor_over_relaxation_time_1e10_W_per_m_K2_s": {"300 K": 45, "600 K": 65, "900 K": 73}, "doping_at_that_power_factor_per_cm3": {"300 K": 1e+21, "600 K": 1e+21, "900 K": 1e+21}, "seebeck_coefficient_at_that_power_factor_microvolt_per_K": {"300 K": 186, "600 K": 237, "900 K": 266}, "gap_of_these_bands_eV": 3.28}, "ground_state": {"method": "r²SCAN", "program": "dft", "energy_above_hull_meV_per_atom": 0, "magnetic_order": "none"}, "notes_on_the_results": {"notes": ["HSE06's levels were calculated at every k-point. A rough fit to them, from r²SCAN's bands, served only to choose the first of those k-points.", "The bands have a gap of 3.28 eV, against a gap of 2.98 eV in r²SCAN with spin–orbit coupling.", "Within 0.3 eV of their top, the valence bands have maxima at Γ (one valley), at Γ (one valley, 0.03 eV lower), at Γ (one valley, 0.12 eV lower), at A (one valley, shared by 2 bands, 0.13 eV lower) and further off at other points. Valleys with a barrier of under 15 meV between them count as one. Where two bands cross, the interpolation can make the crossing look like a valley.", "The sums count the calculated bands' states within 1.2 eV of the band edges, with BoltzTraP2's limit on the Fermi function's argument (fd._FD_XMAX) set to 60. For the second set, our script finds the mean squared velocity at each energy in bins of 0.005 meV, on up to eight randomly shifted k-meshes.", "BoltzTraP2 interpolated the bands from 279 k-points that symmetry leaves distinct, and misses further points near the edges by about 1 meV. The crystal's lattice planes lie up to 11.9 Å apart, so each k-point near a band edge was put on a line of 16 across the zone, at right angles to those planes. As a check, the sums were repeated with lines of half as many, and with a Fourier series that is smoother from one line to the next, each time with other random shifts. That changes the given tables of Seebeck coefficients and conductivities by 3% or less, with a coefficient's size taken as at least 86 μV/K and at most 500.", "The highest power factor is sought among the dopings of 10¹⁷ to 10²¹ per cm³ that give the coefficient the carriers' own sign, and leave the Fermi level within 0.5 eV of the gap. At 300, 600 and 900 K it is still rising at one of those limits."]}, "run_times": {"this_property": ["r²SCAN+SOC single point with band energies, 7 runs (16 atoms, 50 k-points): from 6 s (bands at 8 k-points) to 21 s (bands at 30 k-points) on 16 vCPUs, summing to 99 s.", "Gaussian-process model of a hybrid's correction to the bands, 5 runs: 1 to 3 s each on 4 vCPUs (AMD EPYC), summing to 10 s.", "HSE06+SOC single point with band energies, 5 runs (16 atoms, 32 k-points, light settings): from 1.8 min (bands at 12 k-points) to 4.5 min (bands at 9 k-points) on 16 vCPUs, summing to 16 min.", "HSE06+SOC single point with band energies, 5 runs (16 atoms, 32 k-points, light settings): from 7.7 min (bands at 55 k-points) to 19 min (bands at 79 k-points) on 16 vCPUs (Intel Xeon), summing to 65 min.", "BoltzTraP2, band interpolation and Boltzmann transport, 3 runs (16 atoms, 12 bands): from 16 s to 18 s (both of those: 279 irreducible k-points) on 4 vCPUs (Intel Xeon), summing to 51 s.", "BoltzTraP2, band interpolation and search for valleys (16 atoms, 12 bands, 111 irreducible k-points): 3 s on 4 vCPUs (Intel Xeon).", "Together these used 22 vCPU-hours."]}}